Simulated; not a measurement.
{"formula": "PdS2", "space_group": "Pa-3", "property": "plasma frequency and Fermi velocity", "method": {"name": "r²SCAN", "program": "The DFT code and BoltzTraP2 26.3.1", "known_error": "In our tests on 28 metals, its plasma frequencies missed the measured ones by 13% in the median and were mostly too high, most of all in the magnets Fe and FeSn, at 1.7 and 2.6 times the measured."}, "notes": ["BoltzTraP2 interpolated the bands from 1035 irreducible k-points. The sums over the Fermi surface are at 300 K, without spin–orbit coupling. The plasma frequency is Drude's, unscreened. All electrons are taken to have one mean free path λ, which isn't calculated. Correlations that make electrons heavier are left out."], "caution": "The crystal's structure or ground state is in some doubt; see the notes after the results.", "structure": {"cell": {"a": 5.927}, "sites": [["Pd", "4a", 0, 0, 0], ["S", "8c", 0.4014, 0.4014, 0.4014]], "relaxed_in": "r²SCAN", "starting_structure": "a calculated one from the Open Quantum Materials Database"}, "values": {"plasma_frequency_eV": 4.7, "rms_fermi_velocity_1e5_m_per_s": 5.02, "resistivity_times_mean_free_path_1e-16_ohm_m2": 12.3}, "ground_state": {"method": "r²SCAN", "program": "dft", "energy_above_hull_meV_per_atom": 75, "magnetic_order": "none"}, "notes_on_the_results": {"notes": ["On their own k-mesh, these sums have 0.58 states per eV and atom at the Fermi level.", "The remaining notes are on the crystal's structure and ground state.", "The crystal lies 75 meV per atom above another structure of this formula, a measured one (COD 2310589) in space group Pbca."]}, "run_times": {"this_property": ["r²SCAN single point with band energies (12 atoms, 250 k-points, bands at 35 k-points): 16 s on 4 vCPUs (Intel Xeon).", "r²SCAN single point with band energies, 8 runs (12 atoms, 250 k-points): from 9 s (bands at 152 k-points) to 38 s (bands at 320 k-points) on 16 vCPUs (Intel Xeon), summing to 3.2 min.", "BoltzTraP2, band interpolation and Boltzmann transport, 5 runs (12 atoms, 7 bands): from 5 s (35 irreducible k-points) to 16 s (1,035 irreducible k-points) on 4 vCPUs, summing to 42 s.", "Together these used 56 vCPU-minutes."]}}